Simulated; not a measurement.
{"material": "Y₃Au₂ on BeTe(001)", "family": "metallic compounds on III–V and II–VI semiconductors", "design": {"semiconductor": "BeTe", "face": "(001)", "contact": "Y3Au2"}, "name": "Y₃Au₂ on BeTe(001)", "semiconductor": "BeTe", "semiconductor_face": "(001)", "contact": "Y3Au2", "contact_structure": "relaxed from COD 2018283", "contact_space_group": "P4/mbm", "spin": "none, so any magnetic order is left out", "terminating_element": null, "segregated_element": null, "method": "Periodic cells of alternating semiconductor and contact, each with two interfaces and its own orientation of the contact, which takes the strain. The learned potential PET-MAD chose each cell's endings and arrangement. Our DFT code then relaxed all but the semiconductor's middle in r²SCAN (PAW, 480 eV). A barrier joins r²SCAN's Fermi level to the bulk's HSE06 band edges through the electrostatic potential in that middle, with spin–orbit coupling in the valence edge. It and the interface energy are means of the cell's two interfaces. The interface energy is against the bulk semiconductor and the strained contact, whose strain energy is the learned potential's, at the chemical potentials given, which are in the middle of any range that is left free, and against the pure element for any added atoms. That with no reservoir has each cell at the potentials that favour it least, of those that the two crystals allow. A relaxation has settled once its forces are under 0.12 eV/Å and the next step promises under 0.03 eV, or once they are under 0.35 eV/Å and two steps have gained under 0.03 eV.", "check_against_measurements": {"summary": "This method failed its comparison with measurements on such contacts. Against 47 published barriers of cleanly laid contacts on III–V crystals, nearly all pure metals and two on an antimony-covered face, it was 0.30 eV off (root mean square), and 0.19 eV too low on average. The difference between two contacts on one crystal was 0.22 eV off, which is worse than the 0.17 eV of predicting none, though the difference between two semiconductors under one metal did beat that. These compounds, the ordered alloys and interface energies are unchecked. So these values are this method's, and aren't known to be a real contact's.", "properties": {}}, "notes": ["every interface is clean and at 0 K; the search lets the outer 3 to 4 Å of each crystal mix, which for a reactive metal can take up most or all of the contact, as that may be only 11 Å thick", "the search is short and can miss the lowest arrangement, and the barriers have no image lowering or band bending", "the k-mesh is shifted to leave out the zone's centre, so states at a band's very edge aren't sampled; a negative barrier means that the Fermi level lies in the band, and its size is rough", "VASP supplied the band edges' small steps from the k-mesh to the true extrema, and the spin–orbit shift", "the comparison with measurements above has no II–VI crystal; in a separate one, electron barriers on ZnS, ZnTe and CdTe were nearly 0.4 eV too low"], "caution": "Some of these results are doubtful; see the notes after them.", "electron_barrier_eV": 0.98, "hole_barrier_eV": 1.43, "hse06_band_gap_eV": 2.41, "interface_energy_J_per_m2": -0.96, "interface_energy_with_no_reservoir_J_per_m2": -0.62, "values_are": "means over the cells", "cells_without_a_result": 0, "barrier_standard_error_eV": 0.14, "barrier_standard_error_is": "from the 0.14 eV by which such a contact's cells usually scatter", "chemical_potentials_against_the_elements_eV": {"Be": -0.47, "Te": -0.47, "Y": -0.65, "Au": -0.98}, "cells": [{"contact_face": "(001)", "contact_strains_percent": [-1.5, -1.5], "area_angstrom2": 64.1, "formula": "Au12Be32Te38Y18", "electron_barrier_eV": 0.98, "hole_barrier_eV": 1.43, "interface_energy_J_per_m2": -0.96, "k_mesh": [4, 4, 1], "largest_force_eV_per_angstrom": 0.061, "relaxation_settled": true, "thickest_mixed_layer_angstrom": 1.9, "contact_atoms": 30, "contact_atoms_over_3.6_angstrom_from_the_semiconductors": 12, "structure_from_the_learned_potential": {"lattice_angstrom": [[8.005, 0.0, 0.0], [0.0, 8.005, 0.0], [-3.36, -3.368, 37.563]], "species": ["Au", "Au", "Au", "Au", "Y", "Te", "Y", "Y", "Y", "Te", "Te", "Te", "Te", "Be", "Be", "Be", "Be", "Te", "Te", "Te", "Te", "Be", "Be", "Be", "Be", "Te", "Te", "Te", "Te", "Be", "Be", "Be", "Be", "Te", "Te", "Te", "Te", "Be", "Be", "Be", "Be", "Te", "Te", "Te", "Te", "Be", "Be", "Be", "Be", "Te", "Te", "Te", "Te", "Be", "Be", "Be", "Be", "Te", "Te", "Te", "Te", "Be", "Be", "Be", "Be", "Te", "Te", "Te", "Te", "Be", "Be", "Be", "Be", "Te", "Te", "Te", "Te", "Y", "Y", "Y", "Te", "Y", "Au", "Au", "Au", "Au", "Y", "Y", "Y", "Y", "Au", "Au", "Au", "Au", "Y", "Y", "Y", "Y", "Y", "Y"], "cartesian_positions_angstrom": [[2.79, 2.15, -15.6], [1.899, 7.176, -15.548], [-0.006, 3.572, -15.071], [4.237, 5.371, -14.642], [7.284, 6.333, -14.688], [6.114, 1.147, -14.584], [3.476, 8.123, -13.438], [2.03, 3.911, -12.978], [5.994, 3.752, -12.702], [7.963, 6.017, -11.556], [0.12, 1.873, -11.414], [3.974, 2.027, -11.179], [3.973, 5.955, -11.341], [6.16, 1.999, -9.881], [1.933, 5.973, -9.919], [6.058, 5.961, -9.933], [1.911, 2.071, -9.787], [6.025, 7.972, -8.537], [1.991, -0.018, -8.512], [6.04, 3.999, -8.499], [1.968, 4.05, -8.442], [4.007, 7.992, -7.09], [8.007, -0.014, -7.068], [4.009, 4.013, -7.069], [7.997, 4.018, -7.017], [4.012, 6.004, -5.673], [4.006, 1.998, -5.691], [-0.004, 6.014, -5.652], [-0.002, 1.99, -5.673], [6.004, 2.001, -4.245], [6.004, 6.004, -4.245], [2.001, 2.001, -4.245], [2.001, 6.004, -4.245], [6.004, 4.002, -2.83], [6.004, 8.005, -2.83], [2.001, 4.002, -2.83], [2.001, 8.005, -2.83], [0.0, 0.0, -1.415], [0.0, 4.002, -1.415], [4.002, 0.0, -1.415], [4.002, 4.002, -1.415], [0.0, 2.001, 0.0], [0.0, 6.004, 0.0], [4.002, 2.001, 0.0], [4.002, 6.004, 0.0], [2.001, 6.004, 1.415], [2.001, 2.001, 1.415], [6.004, 6.004, 1.415], [6.004, 2.001, 1.415], [2.001, 8.005, 2.83], [2.001, 4.002, 2.83], [6.004, 8.005, 2.83], [6.004, 4.002, 2.83], [4.002, 4.002, 4.245], [4.002, 0.0, 4.245], [8.005, 4.002, 4.245], [8.005, 0.0, 4.245], [4.011, 6.006, 5.671], [4.008, 1.998, 5.689], [-0.013, 6.007, 5.649], [-0.007, 1.991, 5.671], [1.983, 6.014, 7.016], [1.988, 1.996, 7.065], [6.016, 6.003, 7.067], [6.015, 1.999, 7.092], [1.95, 4.035, 8.438], [2.0, 7.971, 8.495], [6.021, 4.015, 8.509], [6.033, 7.985, 8.534], [3.932, 4.093, 9.781], [0.037, 7.952, 9.932], [0.028, 4.078, 9.92], [4.002, 7.849, 9.877], [0.042, 2.031, 11.34], [3.976, 2.029, 11.17], [4.133, 5.882, 11.406], [7.983, 6.044, 11.556], [2.247, 0.007, 12.69], [2.091, 3.971, 12.963], [5.876, 2.54, 13.435], [4.866, 7.892, 14.559], [7.686, 6.723, 14.693], [0.63, 1.77, 14.635], [2.446, 6.006, 15.06], [6.826, 4.106, 15.559], [3.864, 3.234, 15.606], [1.322, 4.015, 16.819], [6.348, 1.511, 16.909], [2.465, 0.599, 16.633], [4.883, 5.698, 16.901], [6.697, 3.953, 18.779], [0.821, 1.818, 18.774], [4.632, 8.08, 18.872], [2.578, 6.013, 18.689], [3.865, 2.877, 19.037], [7.786, 6.787, 18.514], [1.127, 4.298, 20.644], [6.634, 1.318, 20.732], [2.052, 0.183, 20.911], [4.976, 5.772, 20.666]]}, "structure_relaxed_in_r2scan": {"lattice_angstrom": [[8.005, 0.0, 0.0], [0.0, 8.005, 0.0], [-3.413, -3.4, 37.633]], "species": ["Au", "Au", "Au", "Au", "Y", "Te", "Y", "Y", "Y", "Te", "Te", "Te", "Te", "Be", "Be", "Be", "Be", "Te", "Te", "Te", "Te", "Be", "Be", "Be", "Be", "Te", "Te", "Te", "Te", "Be", "Be", "Be", "Be", "Te", "Te", "Te", "Te", "Be", "Be", "Be", "Be", "Te", "Te", "Te", "Te", "Be", "Be", "Be", "Be", "Te", "Te", "Te", "Te", "Be", "Be", "Be", "Be", "Te", "Te", "Te", "Te", "Be", "Be", "Be", "Be", "Te", "Te", "Te", "Te", "Be", "Be", "Be", "Be", "Te", "Te", "Te", "Te", "Y", "Y", "Y", "Te", "Y", "Au", "Au", "Au", "Au", "Y", "Y", "Y", "Y", "Au", "Au", "Au", "Au", "Y", "Y", "Y", "Y", "Y", "Y"], "cartesian_positions_angstrom": [[2.829, 2.136, -15.627], [1.896, 7.22, -15.593], [0.006, 3.623, -15.092], [4.279, 5.344, -14.666], [7.309, 6.359, -14.713], [6.16, 1.18, -14.609], [3.574, 8.081, -13.505], [2.037, 3.899, -13.04], [6.001, 3.773, -12.75], [7.944, 6.015, -11.533], [0.117, 1.884, -11.385], [3.981, 1.996, -11.203], [3.926, 5.935, -11.322], [6.148, 1.996, -9.9], [1.91, 5.97, -9.928], [6.02, 5.972, -9.96], [1.931, 2.046, -9.81], [6.016, 7.978, -8.524], [1.975, -0.022, -8.491], [6.022, 4.003, -8.486], [1.967, 4.033, -8.435], [4.001, 7.99, -7.106], [7.996, -0.014, -7.078], [4.005, 4.011, -7.077], [7.99, 4.012, -7.037], [4.009, 6.006, -5.658], [4.002, 1.994, -5.674], [-0.006, 6.01, -5.638], [-0.007, 1.993, -5.654], [6.004, 2.001, -4.245], [6.004, 6.004, -4.245], [2.001, 2.001, -4.245], [2.001, 6.004, -4.245], [6.004, 4.002, -2.83], [6.004, 8.005, -2.83], [2.001, 4.002, -2.83], [2.001, 8.005, -2.83], [0.0, 0.0, -1.415], [0.0, 4.002, -1.415], [4.002, 0.0, -1.415], [4.002, 4.002, -1.415], [0.0, 2.001, 0.0], [0.0, 6.004, 0.0], [4.002, 2.001, 0.0], [4.002, 6.004, 0.0], [2.001, 6.004, 1.415], [2.001, 2.001, 1.415], [6.004, 6.004, 1.415], [6.004, 2.001, 1.415], [2.001, 8.005, 2.83], [2.001, 4.002, 2.83], [6.004, 8.005, 2.83], [6.004, 4.002, 2.83], [4.002, 4.002, 4.245], [4.002, 0.0, 4.245], [8.005, 4.002, 4.245], [8.005, 0.0, 4.245], [4.011, 6.011, 5.653], [4.01, 2.002, 5.672], [-0.006, 6.01, 5.635], [-0.003, 1.995, 5.655], [1.991, 6.02, 7.032], [1.992, 2.001, 7.072], [6.018, 6.013, 7.073], [6.019, 2.004, 7.102], [1.971, 4.039, 8.428], [2.001, 7.989, 8.48], [6.026, 4.03, 8.486], [6.031, 7.994, 8.517], [3.957, 4.078, 9.799], [0.031, 7.992, 9.953], [0.035, 4.096, 9.921], [4.01, 7.866, 9.891], [0.07, 2.08, 11.314], [4.01, 2.03, 11.188], [4.126, 5.891, 11.374], [7.995, 6.068, 11.522], [2.237, 0.012, 12.728], [2.112, 3.98, 13.026], [5.925, 2.461, 13.488], [4.839, 7.868, 14.58], [7.663, 6.719, 14.693], [0.664, 1.745, 14.641], [2.395, 6.022, 15.071], [6.802, 4.132, 15.574], [3.885, 3.208, 15.61], [1.349, 3.986, 16.803], [6.413, 1.493, 16.942], [2.451, 0.588, 16.636], [4.84, 5.696, 16.882], [6.631, 4.001, 18.802], [0.842, 1.781, 18.802], [4.634, 8.08, 18.908], [2.551, 5.995, 18.695], [3.863, 2.864, 19.054], [7.769, 6.767, 18.545], [1.122, 4.216, 20.661], [6.638, 1.27, 20.804], [2.039, 0.177, 20.962], [4.937, 5.79, 20.725]]}}], "notes_on_the_results": {"notes": ["in cell 1 the two interfaces together are rich in the semiconductor's anions, as the search could choose among a face's endings and add atoms; a real contact with fewer to draw on could have another barrier", "in its cell the two crystals have mixed, so the interface isn't abrupt: the barrier there is that of the mixed layer found, and not of the contact's own crystal and face, and the interface energy includes the heat of that reaction, as far as this thin cell and short search let it go", "the search could add or remove atoms at the chemical potentials given, as if from a reservoir, and the interface energy includes what that gained; had the two crystals been their only source, with pure elements left over, the same cells would give −0.62 J/m², or less if those elements reacted in turn"]}, "run_times": ["structure search with the learned potential PET-MAD, 2 runs (100 to 118 atoms): 339 to 389 s each on 16 vCPUs (AMD EPYC).", "r²SCAN relaxation in our DFT code (100 atoms): 127 s on 16 vCPUs (Intel Xeon).", "r²SCAN single point in our DFT code (100 atoms): 493 s on 16 vCPUs (AMD EPYC)."]}